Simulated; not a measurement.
{"formula": "NaBa3PaO6", "space_group": "R-3c", "property": "spin–orbit splittings at the band edges", "method": {"name": "r²SCAN with spin–orbit coupling", "program": "dft", "known_error": "In our tests on 11 semiconductors with no atom heavier than tellurium, r²SCAN's split-off energies were typically 5% under the measured ones (in Carrier and Wei, arXiv:cond-mat/0403409), while its gaps are usually too narrow, and its spin splittings have had only one test against measurement (Sakano et al., arXiv:1205.3005)."}, "notes": ["The bands, and so the gap, were made self-consistent with spin–orbit coupling, with no atom moved.", "The crystal has an inversion, which with time reversal keeps every level twofold, so no band's spins are split.", "Coordinates of k are in the reciprocal axes of the conventional cell.", "The remaining notes are on the crystal's structure and ground state.", "Few compounds of Pa have been made, so a missing competing phase is likelier than usual.", "Where empty 5f levels set the gap, that in r²SCAN can be far narrower than a hybrid functional's, and we haven't tested it against measurement.", "With spin–orbit coupling a gap in r²SCAN is usually too narrow, so it needn't be nearer the real one than the gap without."], "values": {"r²SCAN_gap_without_the_coupling_eV": 3.95, "r²SCAN_gap_with_the_coupling_eV": 3.71, "valence_top_at": "near k = (0.33, 0, 0.46)", "conduction_bottom_at": "zone-boundary point k = (0.5, 0.5, 0)", "valence_spin_splitting_meV": 0, "valence_spin_splitting_coefficient_α_eV_Å": 0, "conduction_spin_splitting_meV": 0, "conduction_spin_splitting_coefficient_α_eV_Å": 0}, "structure": {"cell": {"a": 10.667, "c": 12.235}, "sites": [["Na", "6a", 0, 0, 0.25], ["Ba", "18e", 0.3436, 0, 0.25], ["Pa", "6b", 0, 0, 0], ["O", "36f", 0.029, 0.1805, 0.3971]], "relaxed_in": "r²SCAN", "starting_structure": "a guess, made by putting other elements into another crystal's structure, and relaxing or resizing it with learned potentials"}, "ground_state": {"method": "r²SCAN", "program": "dft", "energy_above_hull_meV_per_atom": 0, "magnetic_order": "none"}, "notes_on_the_results": {"notes": ["Without the coupling, neither edge is a threefold level that lies clear of the other bands, so no split-off energy is given."]}, "run_times": {"this_property": ["r²SCAN+SOC single point with band energies (22 atoms, 3×3×3 k-mesh, with a search for the band edges over many further k-points): 15 s on 16 vCPUs (AMD EPYC)."]}}